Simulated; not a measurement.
{"formula": "Gd4N2Se3", "space_group": "C2/m", "property": "relaxed structure and formation energy", "method": {"name": "r²SCAN", "program": "dft", "known_error": "On compounds other than oxides and halides in our tests, it missed measured formation enthalpies by 0.06 eV per atom and volumes by 1.6% on average. Its competing phases and elements may have used any of our builds. Put on one zero, their energies agreed within 0.13 meV per atom in nine of ten, but about one magnetic run in fifty ended in another state."}, "notes": ["A learned potential took the relaxation's first steps, and DFT finished it. No distortion of lower symmetry was looked for, except any that an order of spins or orbitals brings, so the crystal may be unstable against one.", "The hull is built from a list of measured and predicted phases of these elements, in the same method. Most of those were relaxed by a learned potential and then loosely by DFT, which in a few left the potential's cell as it was.", "A label such as Gd1 counts that element's sites, in the structure's order.", "The gap in r²SCAN is typically 20 to 30% too narrow, by our tests.", "r²SCAN can choose the wrong magnetic order, or give one to a crystal that really has none."], "caution": "Some of these results are doubtful; see the notes after them.", "values": {"formation_energy_eV_per_atom": -2.049, "energy_above_hull_meV_per_atom": 0, "cohesive_energy_eV_per_atom": 5.74, "band_gap_eV": 1.65, "gap_is_direct": false, "least_direct_gap_eV": 1.71, "density_g_per_cm3": 6.99, "volume_Å3_per_atom": 23.61, "magnetic_order": "antiferromagnetic", "kind_of_order_is_decided_in_this_method": true, "net_moment_μB_per_formula_unit": 0.0, "dimensions_of_bonding": 3, "is_polar": false, "nearest_neighbours_Å": {"Gd–N": 2.16, "Gd–Se": 2.86}, "neighbours": {"Gd1": "3 N (1 at 2.25 and 2 at 2.38 Å) and 3 Se (1 at 3.00 and 2 at 3.07 Å)", "Gd2": "1 N at 2.16 Å and 5 Se (2 at 2.86, 2 at 2.93 and 1 at 3.25 Å) [GdNSe₅ octahedron, uneven bonds, angles 81 to 105°]", "N": "4 Gd (1 at 2.16, 1 at 2.25 and 2 at 2.38 Å)", "Se1": "6 Gd (4 at 2.93 and 2 at 3.00 Å)", "Se2": "5 Gd (2 at 2.86, 2 at 3.07 and 1 at 3.25 Å)"}, "shortest_distances_of_other_pairs_Å": {"Gd–Gd": 3.45}, "lowest_mixture_of_other_formulas": [{"formula": "Gd3NSe3", "space_group": "Pnma", "share_of_atoms": 0.778, "formation_energy_eV_per_atom": -2.089, "structure_is_from": "the Materials Project"}, {"formula": "GdN", "space_group": "Fm-3m", "share_of_atoms": 0.222, "formation_energy_eV_per_atom": -1.779, "structure_is_from": "the Materials Project"}], "energy_above_that_mixture_meV_per_atom": -30}, "structure": {"cell": {"a": 13.446, "b": 3.976, "c": 10.41, "beta": 130.22}, "sites": [["Gd", "4i", 0.2461, 0, 0.3612], ["Gd", "4i", 0.442, 0, 0.1501], ["N", "4i", 0.351, 0, 0.6384], ["Se", "2a", 0, 0, 0], ["Se", "4i", 0.1635, 0, 0.7699]], "relaxed_in": "r²SCAN", "before_relaxation": {"source": "a calculated one, made by putting other elements into a structure from the Materials Project or the Crystallography Open Database and relaxing it with the learned potential PET-OMat", "space_group": "C2/m", "cell": {"a": 13.498, "b": 3.982, "c": 10.426, "beta": 129.97}, "sites": [["Gd", "4i", 0.2451, 0, 0.3596], ["Gd", "4i", 0.4426, 0, 0.1518], ["N", "4i", 0.3505, 0, 0.6374], ["Se", "2a", 0, 0, 0], ["Se", "4i", 0.1659, 0, 0.7731]]}}, "notes_on_the_results": {"notes": ["Through its 3 N and 3 Se, Gd1 shares edges with 9 Gd, and corners with 4 Gd (Gd–N/Se–Gd 129 to 180°). Through its 1 N and 5 Se, Gd2 shares edges with 10 Gd, and corners with 5 Gd (Gd–N/Se–Gd 129 to 180°).", "The formation energy is relative to ferromagnetic hcp Gd, N₂ molecules and trigonal Se.", "Another structure of this formula, one built by analogy with a form of Nd₄N₂Se₃, in space group C2/c, lies 18 meV per atom above the crystal.", "The relaxed crystal is itself among the listed phases, one built by analogy with a form of Tb₄N₂Se₃.", "In rougher runs, whose k-points may differ, another magnetic order lies only 2.5 meV per Gd above the one that is given, and has a gap in r²SCAN that is about 0.4 eV narrower.", "The band gap is indirect, from the zone-boundary point k = (1, 0, −0.5) to the zone-boundary point k = (1, 0, 0). The least direct gap lies at the zone-boundary point k = (1, 0, −0.5). Here k is in the reciprocal axes of the conventional cell."]}, "run_times": {"relaxation_and_ground_state": ["r²SCAN single point, 30 runs (spin-polarised): from 7 s (9 atoms, 30 k-points, light settings) to 85 s (9 atoms, 180 k-points) on 4 vCPUs, summing to 9.1 min.", "r²SCAN single point, 2 runs (spin-polarised): 12 s (18 atoms, 18 k-points, light settings) and 13 s (9 atoms, 180 k-points) on 16 vCPUs (AMD EPYC).", "r²SCAN single point (18 atoms, 18 k-points, spin-polarised, light settings): 3 s on one H100 GPU.", "r²SCAN relaxation (9 atoms, 48 k-points, spin-polarised, 6 steps): 41 s on 4 vCPUs (Intel Xeon Platinum 8488C).", "r²SCAN single point with band energies, 3 runs (9 atoms, 180 k-points, spin-polarised): from 72 s (bands at 10 k-points) to 4.5 min (bands at 39 k-points) on 4 vCPUs, summing to 8.1 min.", "Together these used 78 vCPU-minutes and 3 s of an H100."]}}